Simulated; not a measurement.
{"formula": "PdPtGa", "space_group": "Pnma", "property": "Bader charges", "method": {"name": "r²SCAN, with Bader's analysis of the density", "program": "our DFT code", "known_error": "In our tests on over 100 crystals, our DFT code's and VASP's mean charges of an element differed by 0.01 e in the median, and by about 0.3 e at most, in perchlorates, where our DFT code's match a calculation with all the electrons."}, "notes": ["A Bader charge is not an oxidation state: in a salt it's usually smaller, and in an alloy it also counts how the atoms share the space.", "Our own script averages the atoms' charges, and gives any maximum of the density on a bond between two like atoms of a non-metal or metalloid to those atoms.", "Electrons between the atoms, as in an electride, count as an atom's unless the density has a maximum there.", "The values leave out spin–orbit coupling."], "structure": {"cell": {"a": 5.481, "b": 4.083, "c": 7.887}, "sites": [["Pd", "4c", 0.1598, 0.25, 0.0686], ["Pt", "4c", 0.0397, 0.25, 0.71], ["Ga", "4c", 0.1948, 0.25, 0.3971]], "relaxed_in": "r²SCAN", "starting_structure": "a calculated one from the Open Quantum Materials Database"}, "values": {"mean_charges_e": {"Pd": -0.24, "Pt": -0.58, "Ga": 0.82}, "mean_basin_volumes_Å3": {"Pd": 15.4, "Pt": 18.1, "Ga": 10.7}}, "ground_state": {"method": "r²SCAN", "program": "our DFT code", "energy_above_hull_meV_per_atom": 16, "magnetic_order": "none"}, "notes_on_the_results": {"notes": ["The remaining notes are on the crystal's structure and ground state.", "The crystal lies 16 meV per atom above another structure of this formula, one from Alexandria in space group Pnma too but with its atoms arranged differently."]}, "run_times": {"this_property": ["Our DFT code, r²SCAN single point with Bader charges (12 atoms, 500 k-points): 75 s on 4 vCPUs (Intel Xeon)."]}}